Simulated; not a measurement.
{"formula": "La2MgSn", "space_group": "Fm-3m", "property": "orbital make-up of the electronic states", "method": {"name": "r²SCAN, with Löwdin's projections of the states", "program": "our DFT code", "known_error": "In our tests on 61 crystals, our DFT code and VASP agreed within 0.05 eV on a centre and 1 point on a share nine times in ten, but another choice of orbitals often changes a share by 10 to 60% of itself, and typically moves a centre by 0.1 eV, or by 0.3 for an early metal's d and 0.7 for a metal's p."}, "notes": ["Our DFT code projects the states on free atoms' orbitals, made orthogonal by Löwdin's method, and our own script averages over energy, so counts and shares are approximate.", "A shell's centre is the mean energy of the middle 80% of its filled states, over all its element's atoms, and its marks are the means around their 10% and 90% points. Its count includes its share of the bonds, so a formally empty shell has one too.", "Energies are from the Fermi level, and states are counted down to −12 eV, or −17 for La 5d, Sn 5s and Sn 5p. A shell may have gaps between its marks, so its centre is a mean and needn't be a level. Weight in a distant band can pull a mark far out, and the centre too.", "Densities of states are of both spins, and are converged to about 5%, except beside narrow peaks and in dips. Those at the Fermi level are averaged over about 0.1 eV, so beside a steep edge they take in its tail.", "The rest of the states lies in shells that aren't named, such as most elements' outer s, or in no orbital, as between the atoms. Most metals' empty p shells aren't projected on, so their neighbours' counts and shares take in part of that weight.", "The d shell of La is wide enough to take in part of the neighbours' states, so its weight in the filled states and at the Fermi level can be too high.", "The f shell of La is empty in the free atom, so its count is mixed in from other states, and its weight in the filled states and at the Fermi level depends much on the projection.", "These states are calculated without spin–orbit coupling, which would split Sn 5p."], "caution": "The crystal's structure or ground state is in some doubt; see the notes after the results.", "structure": {"cell": {"a": 7.884}, "sites": [["La", "8c", 0.25, 0.25, 0.25], ["Mg", "4a", 0, 0, 0], ["Sn", "4b", 0.5, 0.5, 0.5]], "relaxed_in": "r²SCAN", "starting_structure": "a calculated one from the Alexandria database"}, "values": {"filled_shells": {"La 5d": {"electrons_per_atom": 2.5, "centre_eV": -1.66, "lower_mark_eV": -4.6, "upper_mark_eV": -0.3}, "La 4f": {"electrons_per_atom": 0.1, "centre_eV": -1.15, "lower_mark_eV": -2.8, "upper_mark_eV": -0.1}, "Sn 5s": {"electrons_per_atom": 1.4, "centre_eV": -7.37, "lower_mark_eV": -7.7, "upper_mark_eV": -6.0}, "Sn 5p": {"electrons_per_atom": 2.9, "centre_eV": -2.11, "lower_mark_eV": -3.5, "upper_mark_eV": -1.3}}, "states_at_the_fermi_level_per_eV_per_atom": 0.63, "mean_states_per_eV_per_atom_in_ranges_from_the_fermi_level": {"−1.5 to 0 eV": 0.57, "−0.3 to 0 eV": 0.66, "0 to 0.3 eV": 0.56, "0 to 1.5 eV": 1.42}, "shares_at_the_fermi_level_percent": {"La 5d": 68, "La 4f": 9, "Sn 5p": 6, "Sn 5s": 2, "the rest": 15}, "states_at_the_fermi_level_per_eV_per_atom_of_its_element": {"La 5d": 0.85, "La 4f": 0.11, "Sn 5s": 0.06, "Sn 5p": 0.15}}, "ground_state": {"method": "r²SCAN", "program": "our DFT code", "energy_above_hull_meV_per_atom": 98, "magnetic_order": "none"}, "notes_on_the_results": {"notes": ["Within 1.5 eV of the Fermi level the density of states, per eV and atom and averaged over about 0.1 eV, is highest (2.52) at the upper end of that range. Within 1.5 eV of the Fermi level it is lowest (0.26) at −1.05 eV.", "The remaining notes are on the crystal's structure and ground state.", "Another structure of this formula, one from Alexandria in space group P4/mmm, lies 27 meV per atom below the crystal."]}, "run_times": {"this_property": ["Our DFT code, r²SCAN single point with density of states (4 atoms, 8×8×8 k-mesh, 15×15×15 k-mesh for the density of states): 21 s on 4 vCPUs (Intel Xeon)."]}}